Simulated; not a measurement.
{"formula": "YPtSb", "space_group": "F-43m", "property": "a calculation that gave no result", "of": "the paramagnet's gap, local moments and mass enhancement, from its d electrons' repulsion", "method": {"name": "DFT+DMFT, starting from the crystal as relaxed in r²SCAN", "program": "Quantum ESPRESSO 7.5", "settings": {"double_counting": "fixed", "bands": "pbesol", "kelvin": 600, "anion_u": true}, "in_general": "Dynamical mean-field theory solves open d shells' density–density repulsion by quantum Monte Carlo, without magnetic order, spin–orbit coupling or correlations between atoms. It starts from DFT, with a fixed U lowering anions' p levels. U is from linear response (±0.5 eV), and J 70% of the atom's. Gaps are mostly within 1 eV of measurement (Fe₂O₃'s is nearly doubled), γ within about threefold. Some Mott insulators stay metallic. This calculation starts from PBEsol's bands. In our tests its gaps on r²SCAN's and PBEsol's bands differed by up to about 0.8 eV, either way. On r²SCAN's its γ was lower in 9 of 10 metals, typically by 15%, and so further below measurement in 8. On r²SCAN's bands over a third of the high-spin oxides of Mn, Fe and Co didn't settle, and so got no values. On PBEsol's, the fluoride MnF₂'s gap is 2 to 4 eV too narrow. Quantum ESPRESSO gives the bands and U. TRIQS gives the orbitals and lattice sums, and w2dynamics the Monte Carlo, which TRIQS repeats. Our own scripts run the loop, fit the self-energy, and derive gaps, masses and γ."}, "notes": ["Its times may leave out other runs that it had begun."], "structure": {"cell": {"a": 6.585}, "sites": [["Y", "4a", 0, 0, 0], ["Pt", "4c", 0.25, 0.25, 0.25], ["Sb", "4b", 0.5, 0.5, 0.5]], "relaxed_in": "r²SCAN", "starting_structure": "a measured one from the Crystallography Open Database"}, "notes_on_the_results": {"notes": ["In PBEsol without spin, the d shell of Pt has under 0.25 states in the nearest 1.5 eV of the filled bands or of the empty ones. That is this method's cut-off, so it finds no open shell to correlate."]}, "run_times": {"this_calculation": ["Quantum ESPRESSO, PBEsol ground state with its orbital projections (3 atoms): 6 s on 16 vCPUs (AMD EPYC)."]}}